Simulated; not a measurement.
{"formula": "YAlSe3", "space_group": "Cm", "property": "band gap", "method": {"name": "HSE06, without phonons or spin–orbit coupling, but for the values that name the coupling", "program": "dft", "known_error": "In our tests on 150 semiconductors to which it gave 1 to 4 eV, HSE06 missed the measured gap by 0.3 eV on average, and was up to about 1 eV too narrow in ionic ones."}, "notes": ["Coordinates of k are in the reciprocal axes of the conventional cell."], "caution": "The crystal's structure or ground state is in some doubt; see the notes after the results.", "structure": {"cell": {"a": 16.133, "b": 3.955, "c": 10.723, "beta": 126.13}, "sites": [["Y", "2a", 0, 0, 0], ["Y", "2a", 0.1904, 0, 0.4383], ["Al", "2a", 0.4638, 0, 0.346], ["Al", "2a", 0.4993, 0, 0.7284], ["Se", "2a", 0.1044, 0, 0.8538], ["Se", "2a", 0.3706, 0, 0.7832], ["Se", "2a", 0.3753, 0, 0.4601], ["Se", "2a", 0.6371, 0, 0.2042], ["Se", "2a", 0.6367, 0, 0.5634], ["Se", "2a", 0.9219, 0, 0.1875]], "relaxed_in": "r²SCAN+rVV10", "starting_structure": "a calculated one from the Alexandria database"}, "values": {"band_gap_eV": 2.13, "gap_type": "indirect", "valence_top_at": "zone-boundary point k = (0, 0, 0.5)", "conduction_bottom_at": "zone-boundary point k = (1, 0, 0)", "least_direct_gap_eV": 2.23, "least_direct_gap_at": "zone-boundary point k = (0, 0, 0.5)", "band_gap_with_spin_orbit_eV": 2.12}, "ground_state": {"method": "r²SCAN+rVV10", "program": "dft", "energy_above_hull_meV_per_atom": 52, "band_gap_eV": 1.66, "magnetic_order": "none"}, "notes_on_the_results": {"notes": ["The gap with spin–orbit coupling is HSE06's, less the 0.01 eV that the coupling takes from the gap in r²SCAN on this structure.", "The remaining notes are on the crystal's structure and ground state.", "Another structure of this formula, one from Alexandria in space group Pm, lies 27 meV per atom below the crystal."]}, "run_times": {"this_property": ["HSE06 single point with band energies (10 atoms, 54 k-points, bands at 2 k-points): 26 s on 16 vCPUs (Intel Xeon).", "r²SCAN single point, 2 runs (10 atoms): 18 s (40 k-points) and 46 s (160 k-points) on 4 vCPUs (Intel Xeon).", "r²SCAN single point with band energies, 2 runs (10 atoms, 40 k-points): 14 s (bands at 10 k-points) and 46 s (bands at 60 k-points) on 4 vCPUs (Intel Xeon).", "r²SCAN+SOC single point with band energies (10 atoms, 40 k-points, with a search for the band edges over many further k-points): 50 s on 16 vCPUs (Intel Xeon).", "Together these used 29 vCPU-minutes.", "Of these, the runs added for a study of the band edges with spin–orbit coupling (methods run: r²SCAN, r²SCAN+SOC) used 22 vCPU-minutes.", "A calculation may also rest on runs that weren't added for it."]}}